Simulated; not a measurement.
{"formula": "Ag4IBr3", "space_group": "Pmn2_1", "property": "relaxed structure and formation energy", "method": {"name": "r²SCAN+rVV10", "program": "dft"}, "notes": ["A learned potential took the relaxation's first steps, and DFT finished it. No distortion of lower symmetry was looked for, except any that an order of spins or orbitals brings, so the crystal may be unstable against one.", "The values with spin–orbit coupling rest on a further run, with no atom moved. All the others leave it out.", "The hull is built from a list of measured and predicted phases of these elements, in the same method. Most of those were relaxed by a learned potential and then loosely by DFT, which in a few left the potential's cell as it was.", "In our tests the cohesive energies of 22 transition metals missed by 0.4 eV per atom on average, and a compound carries its elements' errors in proportion.", "A label such as Ag1 counts that element's sites, in the structure's order.", "The formation energy is relative to fcc Ag, solid I₂ and solid Br₂.", "Our list of phases has no other structure of this formula, so none was compared.", "r²SCAN+rVV10 puts Cu's and Ag's filled d levels too high, so such a compound's gap is typically 1 to 2 eV too narrow, and can close."], "structure": {"cell": {"a": 8.849, "b": 7.736, "c": 7.192}, "sites": [["Ag", "2a", 0, 0.1584, 0], ["Ag", "2a", 0, 0.8058, 0.4824], ["Ag", "4b", 0.2496, 0.6738, 0.9719], ["I", "2a", 0, 0.1496, 0.6078], ["Br", "2a", 0, 0.8274, 0.1071], ["Br", "4b", 0.2446, 0.345, 0.0996]], "relaxed_in": "r²SCAN+rVV10", "before_relaxation": {"source": "a calculated one from the Alexandria database", "space_group": "Pmn2_1", "cell": {"a": 9.049, "b": 7.828, "c": 7.369}, "sites": [["Ag", "2a", 0, 0.1598, 0], ["Ag", "2a", 0, 0.8233, 0.488], ["Ag", "4b", 0.2463, 0.6628, 0.9852], ["I", "2a", 0, 0.1648, 0.6146], ["Br", "2a", 0, 0.8265, 0.1146], ["Br", "4b", 0.2483, 0.3336, 0.1127]]}}, "values": {"formation_energy_eV_per_atom": -0.333, "energy_above_hull_meV_per_atom": 61, "cohesive_energy_eV_per_atom": 2.66, "band_gap_eV": 1.53, "gap_is_direct": true, "least_direct_gap_eV": 1.53, "density_g_per_cm3": 5.38, "volume_Å3_per_atom": 30.77, "magnetic_order": "none", "formation_energy_with_spin_orbit_eV_per_atom": -0.325, "band_gap_with_spin_orbit_eV": 1.44, "least_direct_gap_with_spin_orbit_eV": 1.44, "dimensions_of_bonding": 3, "is_polar": true, "nearest_neighbours_Å": {"Ag–Br": 2.67, "Ag–I": 2.78}, "neighbours": {"Ag1": "3 Br (1 at 2.67 and 2 at 2.70 Å) and 1 I at 2.82 Å [AgBr₃I tetrahedron, angles 105 to 116°]", "Ag2": "3 Br (2 at 2.68 and 1 at 2.70 Å) and 1 I at 2.81 Å [AgBr₃I tetrahedron, angles 105 to 115°]", "Ag3": "3 Br (1 at 2.68, 1 at 2.69 and 1 at 2.70 Å) and 1 I at 2.78 Å [AgBr₃I tetrahedron, angles 106 to 114°]", "I": "4 Ag (2 at 2.78, 1 at 2.81 and 1 at 2.82 Å)", "Br1": "4 Ag (1 at 2.67, 2 at 2.69 and 1 at 2.70 Å)", "Br2": "4 Ag (2 at 2.68 and 2 at 2.70 Å)"}, "lowest_mixture_of_other_formulas": [{"formula": "AgBr", "space_group": "Fm-3m", "share_of_atoms": 0.75, "formation_energy_eV_per_atom": -0.436, "structure_is_from": "the Materials Project"}, {"formula": "AgI", "space_group": "P6_3mc", "share_of_atoms": 0.25, "formation_energy_eV_per_atom": -0.269, "structure_is_from": "the Materials Project"}], "energy_above_that_mixture_meV_per_atom": 61}, "measured": ["Measured on AgBr0.75I0.25 (alloy, Fm-3m): band gap 2.45 eV (4.2 K, analysis of the indirect optical absorption edge)."], "notes_on_the_results": {"notes": ["Through its 1 I and 3 Br, each Ag shares corners with 12 Ag (Ag–Br/I–Ag 105 to 115°).", "No moments survive from a start with parallel spins.", "The band gap is direct, at Γ."], "on_the_method": {"known_error": "On compounds with a large volume per atom in our tests, it missed measured formation enthalpies by 0.06 eV per atom and volumes by 1.7% on average. Its competing phases and elements may have used any of our builds. Put on one zero, their energies agreed within 0.13 meV per atom in nine of ten, but about one magnetic run in fifty ended in another state."}}, "run_times": {"relaxation_and_ground_state": ["The learned potential PET-MAD, first guess at the structure, which DFT may not use (16 atoms): 11 s on 4 vCPUs (AMD EPYC).", "r²SCAN+rVV10 single point, 2 runs (16 atoms): 35 s (3×3×3 k-mesh) and 42 s (24 k-points, spin-polarised) on 4 vCPUs (Intel Xeon).", "r²SCAN+rVV10 single point (16 atoms, 96 k-points): 25 s on 16 vCPUs (Intel Xeon).", "r²SCAN+rVV10 relaxation (16 atoms, 24 k-points, 7 steps): 11 s on 16 vCPUs (AMD EPYC).", "r²SCAN+rVV10 single point with band energies (16 atoms, 24 k-points, bands at 57 k-points): 36 s on 16 vCPUs (Intel Xeon).", "r²SCAN+rVV10 single point with band energies (16 atoms, 24 k-points, bands at 4 k-points): 29 s on 4 vCPUs (Intel Xeon).", "r²SCAN+rVV10+SOC single point with band energies (16 atoms, 3×3×3 k-mesh, bands at 11 k-points): 36 s on 16 vCPUs (Intel Xeon).", "Together these used 37 vCPU-minutes."]}}